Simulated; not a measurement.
{"formula": "La2Al17", "space_group": "R-3m", "property": "orbital make-up of the electronic states", "method": {"name": "r²SCAN, with Löwdin's projections of the states", "program": "our DFT code", "known_error": "In our tests on 61 crystals, our DFT code and VASP agreed within 0.05 eV on a centre and 1 point on a share nine times in ten, but another choice of orbitals often changes a share by 10 to 60% of itself, and typically moves a centre by 0.1 eV, or by 0.3 for an early metal's d and 0.7 for a metal's p."}, "notes": ["Our DFT code projects the states on free atoms' orbitals, made orthogonal by Löwdin's method, and our own script averages over energy, so counts and shares are approximate.", "A shell's centre is the mean energy of the middle 80% of its filled states, over all its element's atoms, and its marks are the means around their 10% and 90% points. Its count includes its share of the bonds, so a formally empty shell has one too.", "Energies are from the Fermi level, and states are counted down to −12 eV, or −17 for La 5d and Al 3p. A shell may have gaps between its marks, so its centre is a mean and needn't be a level. Weight in a distant band can pull a mark far out, and the centre too.", "Densities of states are of both spins, and are converged to about 5%, except beside narrow peaks and in dips. Those at the Fermi level are averaged over about 0.1 eV, so beside a steep edge they take in its tail.", "The rest of the states lies in shells that aren't named, such as most elements' outer s, or in no orbital, as between the atoms. Most metals' empty p shells aren't projected on, so their neighbours' counts and shares take in part of that weight.", "The d shell of La is wide enough to take in part of the neighbours' states, so its weight in the filled states and at the Fermi level can be too high.", "The f shell of La is empty in the free atom, so its count is mixed in from other states, and its weight in the filled states and at the Fermi level depends much on the projection."], "values": {"filled_shells": {"La 5d": {"electrons_per_atom": 2.3, "centre_eV": -2.54, "lower_mark_eV": -6.2, "upper_mark_eV": -0.3}, "La 4f": {"electrons_per_atom": 0.2, "centre_eV": -1.18, "lower_mark_eV": -3.7, "upper_mark_eV": -0.2}, "Al 3p": {"electrons_per_atom": 2.0, "centre_eV": -4.08, "lower_mark_eV": -8.5, "upper_mark_eV": -0.8}}, "states_at_the_fermi_level_per_eV_per_atom": 0.49, "mean_states_per_eV_per_atom_in_ranges_from_the_fermi_level": {"−1.5 to 0 eV": 0.41, "−0.3 to 0 eV": 0.45, "0 to 0.3 eV": 0.49, "0 to 1.5 eV": 0.49}, "shares_at_the_fermi_level_percent": {"Al 3p": 53, "La 5d": 18, "La 4f": 3, "the rest": 25}, "states_at_the_fermi_level_per_eV_per_atom_of_its_element": {"La 5d": 0.83, "La 4f": 0.15, "Al 3p": 0.29}}, "structure": {"cell": {"a": 9.427, "c": 13.605}, "sites": [["La", "6c", 0, 0, 0.3401], ["Al", "6c", 0, 0, 0.0976], ["Al", "9d", 0.5, 0, 0.5], ["Al", "18f", 0.2919, 0, 0], ["Al", "18h", 0.1656, 0.8344, 0.4864]], "relaxed_in": "r²SCAN", "starting_structure": "a calculated one from the Open Quantum Materials Database"}, "ground_state": {"method": "r²SCAN", "program": "our DFT code", "energy_above_hull_meV_per_atom": 23, "magnetic_order": "none"}, "notes_on_the_results": {"notes": ["Within 1.5 eV of the Fermi level the density of states, per eV and atom and averaged over about 0.1 eV, is highest (0.63) at the upper end of that range. Within 1.5 eV of the Fermi level it is lowest (0.33) at −1.30 eV."]}, "run_times": {"this_property": ["Our DFT code, r²SCAN single point with density of states (19 atoms, 5×5×5 k-mesh, 10×10×10 k-mesh for the density of states): 17 s on 16 vCPUs (AMD EPYC)."]}}